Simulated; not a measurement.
{"formula": "UFeGa", "space_group": "P-62m", "property": "magnetic ordering temperature, exchange couplings and magnons", "method": {"name": "r²SCAN linear response, with a classical Monte Carlo", "program": "The DFT code and UppASD 6.0.2"}, "notes": ["The spins are turned slightly, with all the electrons free to relax, and the energy is mapped on E = −Σ J e·e over pairs of unit vectors, so a positive J favours parallel spins.", "The response is on a k-mesh of 720 points, with 102 empty bands and a smearing of 0.1 eV.", "The Curie–Weiss temperature is much rougher than an ordering temperature, and can have the wrong sign where couplings compete.", "An element's sites are numbered as they come in the structure.", "The remaining notes are on the crystal's structure and ground state.", "A real form can lie above another if it is made at high pressure or temperature. DFT can also misrank two forms, as r²SCAN puts rutile above anatase, and hcp Co above bcc.", "r²SCAN puts the magnetic metals Cr, Fe and Co too low in energy beside many of their compounds, so one that has been made can seem unstable, most of all where that element is among its competing phases.", "A partly filled 5f shell has several states in r²SCAN, and a calculation can end in one that is up to 0.1 eV per atom above the lowest, with another gap and another ranking of the magnetic orders. In our tests, r²SCAN's volumes for metals with moments on uranium ran from 4% too small to 7% too large.", "DFT can miss strong correlation in the 5f bands of uranium, so the real states at the Fermi level may be quite different.", "r²SCAN can give a metal moments that are too large, or that the real one lacks, and can choose the wrong order."], "caution": "Some of these results are doubtful; see the notes after them.", "values": {"curie_temperature_K": null}, "structure": {"cell": {"a": 6.574, "c": 4.136}, "sites": [["U", "3f", 0.4301, 0, 0], ["Fe", "1a", 0, 0, 0], ["Fe", "2d", "1/3", "2/3", 0.5], ["Ga", "3g", 0.7661, 0, 0.5]], "relaxed_in": "r²SCAN", "starting_structure": "a calculated one from the Materials Project"}, "ground_state": {"method": "r²SCAN", "program": "dft", "energy_above_hull_meV_per_atom": 132, "magnetic_order": "ferrimagnetic"}, "notes_on_the_results": {"notes": ["Because of the f moments of U, none of the figures below is given as a value.", "In this calculation it is a metal. Its spins are U 2.59, Fe1 2.04 and Fe2 1.97 μB, with what they induce around them. Spin–orbit coupling is left out, and the functional describes the f moments of U badly, so what follows may be far from the truth.", "The chief couplings in meV, each with the first atom's number of such neighbours and how their spins lie: U–Fe1 −102.1 (1 at 2.83 Å, opposed), +4.2 to +8.1 (1 at 3.75 Å, opposed); U–Fe2 −65.9 (4 at 2.84 Å, opposed); U–U +10.4 (4 at 3.38 Å, parallel), −2.2 (1.33 at 4.14 Å, parallel), +0.6 (0.667 at 4.14 Å, parallel), +6.5 (8 at 5.34 Å, parallel); Fe2–Fe2 +32.5 (3 at 3.80 Å, parallel); Fe1–Fe2 −11.0 (12 at 4.32 Å, parallel). They are chosen by strength, number and nearness, and the strongest left out is Fe1–Fe1 −11.0 (2 at 4.14 Å, parallel).", "All of one atom's couplings add up to: U +428, Fe1 +102, Fe2 +375 meV. In such a sum each counts as positive where it favours this order. The model fades them out between 7 and 14 Å, and each sum is of the faded ones, though the chief couplings are given whole. In the model, parallel spins lie 350 meV per spin above this order, with the structure held.", "This order isn't quite stable in the model, but cooling it in UppASD finds nothing that is lower by a thousandth of its energy.", "In a classical Monte Carlo (UppASD) it orders at 958 K, against 1500 K in mean field. The Curie–Weiss temperature is −1220 K. In a ferrimagnet the Curie–Weiss temperature describes only the susceptibility far above the transition, and says little about the transition itself.", "Since this order isn't stable in the model, it has no magnons.", "The remaining notes are on the crystal's structure and ground state.", "The crystal lies 132 meV per atom above another structure of this formula, one from Alexandria in space group C2/m.", "The ground state's moments on uranium are the spins alone, without the orbital moments that spin–orbit coupling brings. The real moments on uranium, and their order, may be quite different, and in many such metals they vanish.", "In its magnetic order, a distortion strains the crystal by up to 0.5% and shifts atoms by up to 0.06 Å, which is averaged out in the structure that is given."]}, "run_times": {"this_property": ["r²SCAN single point (9 atoms, 96 k-points, spin-polarised, light settings): 1.7 min on 4 vCPUs (AMD EPYC).", "r²SCAN single point with exchange couplings (9 atoms, 720 k-points, spin-polarised): 1.8 h on 16 vCPUs (AMD EPYC).", "UppASD, classical Heisenberg Monte Carlo temperature scan with the model's ground state (6 spins and 1,312 couplings per cell, supercells of some thousands of spins): 34 s on 16 vCPUs (AMD EPYC).", "Together these used 30 vCPU-hours."]}}